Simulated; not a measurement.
{"series": "H that leaves one passivated site, to end in a nearby bond (at H109, a dangling bond on Si, backed by three Si (a model of the Pb1 centre)) in a stack of SiO₂ on Si(001) (model 3), by the charge", "what_changes": "the charge", "about": "These values are gathered from the members' own records, and the series may have further members that aren't given here. A pair of members is compared in the methods that have both. The methods disagree on it if two put it in opposite orders, each by more than any stated margin, and it's otherwise too close to tell if one is within that margin. Signs are counted likewise. A percentage is null where the mean size is within the margin. Agreement between methods doesn't show that they're right.", "quantities": [{"quantity": "the reverse barrier, in eV", "methods_and_checks": [{"for": ["−1", "+1"], "about": "Plane-wave PAW DFT, with waves that fade out about a cutoff of 510 eV and end at 561, the one k-point (¼, ¼, ¼) and 0.01 eV of Gaussian smearing. A learned potential proposed each route, and r²SCAN and HSE06 each relaxed its ends and its elastic band, unless a member's note says otherwise. The other hybrids are single points on HSE06's path, and the other functionals on r²SCAN's. Each member has its own lowest route, so the partner atoms can differ, as well as what the series changes. A route has a start and an end. Each is this route's own local minimum, with the reactants or the products side by side, and their lowest form can lie well under it. Against 10 measured activation energies of H₂'s reaction with dangling bonds and of the H's loss, with zero-point terms, HSE06 was 0.35 eV off on average (16% of their size). That missed our marks, but beat predicting no change between like cases. The others' mean misses were: HISS 0.36 eV (17%), r²SCAN 0.39 eV (18%). At the Si and Ge of a channel, its barriers counted from H₂ in the gas were on average 0.33 eV too low (21%), and its energies to free an H atom 0.48 eV too high (18%). Some of the measured barriers count from H₂ dissolved in the oxide, which could move that first error by 0.1 eV (6%) either way. Those are all in Si, SiGe, SiC or SiO₂, and no other material's, passivant's or step's energy was checked. For SiO₂ on Si(001) (model 3), the HSE06 barrier for holes from Si into amorphous SiO₂, as a mean over its interfaces, is 0.69 eV (15%) under the median of 4 laboratories' measurements. For SiO₂ on Si(001) (model 3), the HSE06 barrier for electrons from the valence edge of Si into amorphous SiO₂, as a mean over its interfaces, is 0.55 eV (13%) under the median of 2 laboratories' measurements. On SiO₂ on Si(001) (model 3): The disorder of so small a cell leaves a built-in field of about 0.5 V/nm in the film, in HSE06, which shifts its levels with depth."}, {"for": ["no added charge"], "about": "Plane-wave PAW DFT, with waves that fade out about a cutoff of 510 eV and end at 561, the one k-point (¼, ¼, ¼) and 0.01 eV of Gaussian smearing. A learned potential proposed each route, and r²SCAN and HSE06 each relaxed its ends and its elastic band, unless a member's note says otherwise. The other hybrids are single points on HSE06's path, and the other functionals on r²SCAN's. Each member has its own lowest route, so the partner atoms can differ, as well as what the series changes. A route has a start and an end. Each is this route's own local minimum, with the reactants or the products side by side, and their lowest form can lie well under it. Against 10 measured activation energies of H₂'s reaction with dangling bonds and of the H's loss, with zero-point terms, HSE06 was 0.35 eV off on average (16% of their size). That missed our marks, but beat predicting no change between like cases. The others' mean misses were: HISS 0.36 eV (17%), r²SCAN 0.39 eV (18%). At the Si and Ge of a channel, its barriers counted from H₂ in the gas were on average 0.33 eV too low (21%), and its energies to free an H atom 0.48 eV too high (18%). Some of the measured barriers count from H₂ dissolved in the oxide, which could move that first error by 0.1 eV (6%) either way. Those are all in Si, SiGe, SiC or SiO₂, and no other material's, passivant's or step's energy was checked. On SiO₂ on Si(001) (model 3): The disorder of so small a cell leaves a built-in field of about 0.5 V/nm in the film, in HSE06, which shifts its levels with depth."}], "members": [{"member": "−1", "note": "It breaks Si102–H209. It forms Si85–H209. In HSE06 and r²SCAN H209 ends on Si85 alone, and not midway in a bond.", "HSE06": 0.23, "HISS": 0.27, "r²SCAN": 0.23}, {"member": "no added charge", "note": "It breaks Si91–Si99 and Si102–H209. It forms Si91–H209 and Si99–H209.", "HSE06": 0.56, "HISS": 0.66, "r²SCAN": 0.54, "RPBE": 0.49}, {"member": "+1", "note": "It breaks Si91–Si99 and Si102–H209. It forms Si91–H209 and Si99–H209.", "HSE06": 0.51, "HISS": 0.64, "r²SCAN": 0.5}], "agreement": {"margin": 0.05, "all methods": {"on_each_member's_sign": {"agree": 3, "disagree": 0}, "on_each_pair's_order": {"agree": 2, "disagree": 0, "too_close_to_tell": 1}}, "HISS against HSE06": {"on_each_member's_sign": {"agree": 3, "disagree": 0}, "on_each_pair's_order": {"agree": 2, "disagree": 0, "too_close_to_tell": 1}, "mean_difference": 0.09, "mean_absolute_difference_as_percent_of_the_mean_size": 20.8, "mean_absolute_difference_in_changes_between_members_as_percent_of_their_mean_size": 27.3}, "r²SCAN against HSE06": {"on_each_member's_sign": {"agree": 3, "disagree": 0}, "on_each_pair's_order": {"agree": 2, "disagree": 0, "too_close_to_tell": 1}, "mean_difference": -0.01, "mean_absolute_difference_as_percent_of_the_mean_size": 2.3, "mean_absolute_difference_in_changes_between_members_as_percent_of_their_mean_size": 6.1}}}, {"quantity": "the top's height over the separated reactants, with the site neutral, any molecule in the gas and any carrier at the band edge of Si, in eV", "methods_and_checks": [{"for": ["−1", "+1"], "about": "Plane-wave PAW DFT, with waves that fade out about a cutoff of 510 eV and end at 561, the one k-point (¼, ¼, ¼) and 0.01 eV of Gaussian smearing. A learned potential proposed each route, and r²SCAN and HSE06 each relaxed its ends and its elastic band, unless a member's note says otherwise. The other hybrids are single points on HSE06's path, and the other functionals on r²SCAN's. Each member has its own lowest route, so the partner atoms can differ, as well as what the series changes. A route has a start and an end. Each is this route's own local minimum, with the reactants or the products side by side, and their lowest form can lie well under it. Against 10 measured activation energies of H₂'s reaction with dangling bonds and of the H's loss, with zero-point terms, HSE06 was 0.35 eV off on average (16% of their size). That missed our marks, but beat predicting no change between like cases. The others' mean misses were: HISS 0.36 eV (17%), r²SCAN 0.39 eV (18%). At the Si and Ge of a channel, its barriers counted from H₂ in the gas were on average 0.33 eV too low (21%), and its energies to free an H atom 0.48 eV too high (18%). Some of the measured barriers count from H₂ dissolved in the oxide, which could move that first error by 0.1 eV (6%) either way. Those are all in Si, SiGe, SiC or SiO₂, and no other material's, passivant's or step's energy was checked. For SiO₂ on Si(001) (model 3), the HSE06 barrier for holes from Si into amorphous SiO₂, as a mean over its interfaces, is 0.69 eV (15%) under the median of 4 laboratories' measurements. For SiO₂ on Si(001) (model 3), the HSE06 barrier for electrons from the valence edge of Si into amorphous SiO₂, as a mean over its interfaces, is 0.55 eV (13%) under the median of 2 laboratories' measurements. On SiO₂ on Si(001) (model 3): The disorder of so small a cell leaves a built-in field of about 0.5 V/nm in the film, in HSE06, which shifts its levels with depth."}, {"for": ["no added charge"], "about": "Plane-wave PAW DFT, with waves that fade out about a cutoff of 510 eV and end at 561, the one k-point (¼, ¼, ¼) and 0.01 eV of Gaussian smearing. A learned potential proposed each route, and r²SCAN and HSE06 each relaxed its ends and its elastic band, unless a member's note says otherwise. The other hybrids are single points on HSE06's path, and the other functionals on r²SCAN's. Each member has its own lowest route, so the partner atoms can differ, as well as what the series changes. A route has a start and an end. Each is this route's own local minimum, with the reactants or the products side by side, and their lowest form can lie well under it. Against 10 measured activation energies of H₂'s reaction with dangling bonds and of the H's loss, with zero-point terms, HSE06 was 0.35 eV off on average (16% of their size). That missed our marks, but beat predicting no change between like cases. The others' mean misses were: HISS 0.36 eV (17%), r²SCAN 0.39 eV (18%). At the Si and Ge of a channel, its barriers counted from H₂ in the gas were on average 0.33 eV too low (21%), and its energies to free an H atom 0.48 eV too high (18%). Some of the measured barriers count from H₂ dissolved in the oxide, which could move that first error by 0.1 eV (6%) either way. Those are all in Si, SiGe, SiC or SiO₂, and no other material's, passivant's or step's energy was checked. On SiO₂ on Si(001) (model 3): The disorder of so small a cell leaves a built-in field of about 0.5 V/nm in the film, in HSE06, which shifts its levels with depth."}], "members": [{"member": "−1", "note": "It breaks Si102–H209. It forms Si85–H209. In HSE06 and r²SCAN H209 ends on Si85 alone, and not midway in a bond.", "HSE06": 2.46, "HISS": 2.66, "r²SCAN": 2.49}, {"member": "no added charge", "note": "It breaks Si91–Si99 and Si102–H209. It forms Si91–H209 and Si99–H209.", "HSE06": 2.6, "HISS": 2.86, "r²SCAN": 2.51, "RPBE": 2.36}, {"member": "+1", "note": "It breaks Si91–Si99 and Si102–H209. It forms Si91–H209 and Si99–H209.", "HSE06": 2.2, "HISS": 2.2, "r²SCAN": 2.31}], "agreement": {"margin": 0.05, "all methods": {"on_each_member's_sign": {"agree": 3, "disagree": 0}, "on_each_pair's_order": {"agree": 2, "disagree": 0, "too_close_to_tell": 1}}, "HISS against HSE06": {"on_each_member's_sign": {"agree": 3, "disagree": 0}, "on_each_pair's_order": {"agree": 3, "disagree": 0}, "mean_difference": 0.153, "mean_absolute_difference_as_percent_of_the_mean_size": 6.3, "mean_absolute_difference_in_changes_between_members_as_percent_of_their_mean_size": 65.0}, "r²SCAN against HSE06": {"on_each_member's_sign": {"agree": 3, "disagree": 0}, "on_each_pair's_order": {"agree": 2, "disagree": 0, "too_close_to_tell": 1}, "mean_difference": 0.0167, "mean_absolute_difference_as_percent_of_the_mean_size": 3.2, "mean_absolute_difference_in_changes_between_members_as_percent_of_their_mean_size": 50.0}}}]}